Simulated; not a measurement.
{"formula": "NaCa2IO6", "space_group": "P2_1/c", "property": "electronic permittivity and Born charges", "method": {"name": "HSE06 perturbation theory, with the ions held, on the structure from r²SCAN", "program": "dft", "known_error": "In our tests of HSE06 on 19 crystals without moments, the electronic permittivity was typically 2% from the measured one, and at worst 35% too low."}, "notes": ["The indices and the reflectance, at normal incidence, hold well below the gap and above the vibrations, and the polarisability is by Clausius and Mossotti's relation. A single permittivity is a mean over directions, and the single index and the reflectance follow from the mean electronic permittivity. The principal indices are listed lowest first, and the birefringence is their spread.", "Tensors have x along a and y in the plane of a and b, and a Born tensor is that of the atom at its site's listed position, with a row for each direction of the field. An element's sites are numbered in the structure's order.", "The structure's stability wasn't tested in HSE06.", "The values leave out spin–orbit coupling.", "The remaining notes are on the crystal's structure and ground state.", "The gap in r²SCAN is typically 20 to 30% too narrow, by our tests."], "structure": {"cell": {"a": 5.517, "b": 5.797, "c": 9.566, "beta": 124.07}, "sites": [["Na", "2a", 0, 0, 0], ["Ca", "4e", 0.2246, 0.0593, 0.7436], ["I", "2d", 0.5, 0, 0.5], ["O", "4e", 0.1769, 0.1749, 0.4543], ["O", "4e", 0.2636, 0.7333, 0.4276], ["O", "4e", 0.3933, 0.0565, 0.2789]], "relaxed_in": "r²SCAN", "starting_structure": "a calculated one from the Materials Project"}, "values": {"electronic_permittivity": 3.05, "refractive_index": 1.75, "principal_refractive_indices": [1.736, 1.745, 1.759], "birefringence": 0.023, "reflectance_below_the_gap": 0.074, "electronic_polarisability_Å3_per_formula_unit": 12.3, "electronic_permittivity_tensor": [[3.08, 0, 0.03], [0, 3.04, 0], [0.03, 0, 3.02]], "born_charges_e": [{"site": "Na", "mean": 1.18, "tensor": [[1.15, 0.08, -0.11], [-0.07, 1.22, 0.02], [0.11, 0.06, 1.17]]}, {"site": "Ca", "mean": 2.4, "tensor": [[2.46, 0.06, 0.13], [0.13, 2.43, 0.08], [-0.04, 0.24, 2.32]]}, {"site": "I", "mean": 4.8, "tensor": [[4.88, 0.08, 0], [0.22, 4.75, -0.06], [0.16, 0.16, 4.78]]}, {"site": "O1", "mean": -1.79, "tensor": [[-2.09, 0.22, -0.13], [0.24, -1.67, 0.13], [-0.16, 0.06, -1.62]]}, {"site": "O2", "mean": -1.81, "tensor": [[-1.64, -0.26, -0.26], [-0.26, -2.2, -0.39], [-0.25, -0.37, -1.6]]}, {"site": "O3", "mean": -1.79, "tensor": [[-1.75, 0.12, 0.32], [0.12, -1.55, 0.25], [0.31, 0.21, -2.08]]}]}, "ground_state": {"method": "r²SCAN", "program": "dft", "energy_above_hull_meV_per_atom": 0, "magnetic_order": "none"}, "run_times": {"this_property": ["HSE06 single point (20 atoms, 12 k-points): 11 s on 16 vCPUs (AMD EPYC).", "HSE06 DFPT permittivity and Born charges with their ground state (20 atoms, 12 k-points, further k-points of its own for the field's response): 71 s on 16 vCPUs (AMD EPYC).", "Together these used 22 vCPU-minutes."]}}